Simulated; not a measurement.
{"formula": "Zr0.5Y0.5Si", "space_group": "Cmcm", "property": "random alloy", "of": {"alloy": "Zr1-xYxSi", "x": 0.5}, "method": {"name": "r²SCAN on a special quasirandom cell of 60 atoms, at 0 K and without the entropy of mixing", "program": "The DFT code, and icet 4.0 for the arrangement", "known_error": "We have no test on such alloys, and in our tests on eight alloys of two metals, the mixing energy missed the measured or fitted one by 17 meV per atom on average, and by 48 in Cu–Au."}, "notes": ["Neither end member was found to have moments, and the cell was calculated without spin.", "Our list of phases has no other structure of this formula, so none was compared."], "values": {"mixing_energy_meV_per_atom": 52.3, "interaction_parameter_eV_per_shared_site": 0.418, "formation_energy_eV_per_atom": -0.888, "density_g_per_cm3": 5.02, "volume_Å3_per_atom": 19.54, "volume_above_vegards_law_percent": -0.4}, "structure": {"cell": {"a": 4.009, "b": 10.237, "c": 3.808}, "sites": [[{"Zr": 0.5, "Y": 0.5}, "4c", 0, 0.1415, 0.25], ["Si", "4c", 0, 0.4216, 0.25]], "relaxed_in": "r²SCAN", "starting_structure": "one between the relaxed ZrSi and YSi, both begun in the structure of ZrSi, which is a measured one from the Crystallography Open Database"}, "ground_state": {"method": "r²SCAN", "program": "dft", "energy_above_hull_meV_per_atom": 52}, "notes_on_the_results": {"notes": ["The mixing energy takes the end members on the cell's own k-points, and would be 52.5 meV per atom with them on their usual meshes. In our tests on small cells of metals, the k-points left errors of up to 4 meV per atom in the mixing energy.", "The structure is the supercell's average, in ZrSi's symmetry, and the atoms lie up to 0.14 Å from its sites. A learned potential took the relaxation's first steps, and DFT finished it.", "The formation energy is relative to hcp Y (ferromagnetic in r²SCAN, unlike the real metal; the moments lower it by about 40 meV per atom), ω-Zr (lower in r²SCAN than its usual form) and diamond Si."]}, "run_times": {"this_property": ["r²SCAN single point, 16 runs: from 4 s (4 atoms, 480 k-points, light settings) to 30 s (4 atoms, 1,200 k-points) on 4 vCPUs (AMD EPYC), summing to 2.8 min.", "r²SCAN single point, 4 runs: from 8 s (8 atoms, 256 k-points, spin-polarised, light settings) to 2.5 min (60 atoms, 80 k-points) on 16 vCPUs (AMD EPYC), summing to 3.0 min.", "r²SCAN relaxation, 5 runs (4 atoms): from 6 s (160 k-points, 3 steps) to 27 s (200 k-points, spin-polarised, 6 steps) on 4 vCPUs, summing to 73 s.", "r²SCAN relaxation, 3 runs: from 12 s (4 atoms, 2,496 k-points, 5 steps) to 3.8 min (60 atoms, 48 k-points, 5 steps) on 16 vCPUs (AMD EPYC), summing to 4.2 min.", "r²SCAN single point with band energies, 2 runs (4 atoms): 12 s (672 k-points, bands at 491 k-points) and 12 s (480 k-points, bands at 401 k-points) on 4 vCPUs (AMD EPYC).", "The learned potential PET-MAD, first guess at the structure, which DFT may not use (4 atoms): 9 s on 4 vCPUs (Intel Xeon).", "The learned potential PET-MAD, relaxations of the shaken end members, with the choice of their supercell (60 atoms): 18 s on 4 vCPUs (Intel Xeon).", "icet and the learned potential PET-MAD, search for a special quasirandom structure, and its relaxation to start DFT from (60 atoms): 24 s on 4 vCPUs (Intel Xeon).", "Together these used 2.3 vCPU-hours.", "Its runs, timed or not, include those on its pure end members."]}}